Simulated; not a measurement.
{"material": "amorphous SiO₂/largely crystalline HfO₂ with an oxide layer of 75% P and 25% Pr", "family": "dipole layers between amorphous silica and largely crystalline hafnia", "design": {"dopant": "P", "codopant": "Pr", "share": 25}, "added_cations_1e14_per_cm2": {"P": 5.44, "Pr": 1.81}, "method": "Learned potentials made this structure. NEP89 quenched the two films, and PET-MAD relaxed them, and then, with every mass set to 25 u, melted the middle of the stack at 5000 K, held it at 3200 K for 4.5 ps, cooled it to 1400 K in 9 ps and then to 100 K, and relaxed it. r²SCAN in our DFT code at 500 eV (PAW, Γ point, dipole correction) then relaxed it for up to 12 steps, towards 0.12 eV/Å. Atoms tagged 0 stayed where the potentials put them, and those tagged 2 moved as one body. The undoped stacks' and crystalline oxides' values were calculated beforehand in our DFT code, with the same PAW files. A threshold shift is the vacuum step of a blank, which is the same stack with a layer of HfO₂, less this stack's. The learned potential is poor for open 4f shells, so it melted La in place of Pr, and only the DFT relaxation tells the two apart. There Pr is trivalent, with its 4f electrons held in the core, so their levels are left out of the gap. In trials with P alone, no chain of bonds joined the silica to the hafnia in 3 of 16 cells. The shift of such a cell is that of two separate faces with the oxide between them, and not of a bonded gate stack.", "check_against_measurements": "This method missed its check: for six elements, differences between mean shifts were 0.32 V off, where 0.25 was allowed and predicting no change gives 0.44. That supports a large change's direction, and not its size. The other quantities are unchecked. No measured shift was compared for P. No measured shift was compared for Pr.", "limits": "There is no silicon channel, gate metal or fixed charge, and the layer was put at the interface by hand. The potentials have no explicit long-range electrostatics. PET-MAD's energies favour large dipoles more than r²SCAN's do, so it probably exaggerates differences between layers. The slab's free faces can set its gap. The melt's height is fixed by an assumed volume for each oxide, which the added thickness mostly repeats.", "note": "This is one small glass. Its step scatters from glass to glass by 0.6 to 1.2 V, depending on the layer, so only the mean of many is a prediction. A state's shares are as our DFT code divides it among the atoms, and another division would give other shares.", "caution": "Some of these results are doubtful; see the notes after them.", "zero_of_the_shifts": "The blank only adds HfO₂ to HfO₂, which should shift nothing, yet its vacuum step lies 0.26 ± 0.05 V from that of the stack with no layer, for an unknown cause. So the zero of these shifts is unsure by about that much, and those from the blank were mostly more negative than the measured ones.", "threshold_shift_of_all_cells_V": {"mean": -0.481, "standard_error": 0.098, "cells": 127, "mean_from_the_stack_with_no_layer": -0.208}, "r2SCAN": {"vacuum_step_hafnia_less_silica_eV": -0.637, "slab_gap_eV": 4.042, "highest_filled_state_shares": {"O": 0.96, "Si": 0.0, "Hf": 0.01, "Pr": 0.01, "P": 0.02}, "lowest_empty_state_shares": {"O": 0.59, "Si": 0.39, "Hf": 0.01, "Pr": 0.0, "P": 0.01}, "threshold_shift_V": -0.417, "largest_force_left_eV_per_angstrom": 0.308, "dopants": {"P": {"effective_coordination_number": 3.88, "oxygen_bond_angstrom": 1.534, "share_of_its_oxygens_on_Si": 0.09, "share_of_its_oxygens_on_Hf": 0.57}, "Pr": {"effective_coordination_number": 5.18, "oxygen_bond_angstrom": 2.367, "share_of_its_oxygens_on_Si": 0.36, "share_of_its_oxygens_on_Hf": 0.0}}, "Si_O_Si_bridges": 45, "oxygens_on_one_Si": 5, "O_O_bonds": 0}, "structure_from_the_learned_potentials": {"cell_angstrom": [10.5, 10.5, 30.0], "elements": "O Si O O O Si Si Si Si O O Si O O Si O O Si O O O Si O O O O O Si Si Si O O O O O Si O Si O Si O O O Si Si O O O Si Si O O Si O Si O O O O O O Si O O Si O O O O O O Si Hf O O Hf O Hf O Hf O O Hf O Hf O O O O O Hf Hf Hf O O Hf O O O Hf O Hf O Hf O O O O Hf Hf Hf Hf O Hf O O O Hf O O O O O Hf O Hf O O O O Hf O O O O Hf O O O O O Hf O O O Pr P O O P O O O O P O P Pr P O O O O O P O O O O O", "tags": "00010110100001111010110111100011010001011100000110011110100001100101011122221121112222111111222122112222111122111222211221212211111221112122221111111111111111111111111111", "positions_angstrom": [[9.705, 2.914, 5.241], [5.353, 4.503, 6.651], [2.316, 9.972, 5.765], [5.727, 5.242, 10.421], [0.91, 6.389, 7.581], [6.112, 6.889, 12.74], [2.558, 0.099, 11.663], [0.956, 6.766, 5.982], [0.164, 6.999, 10.834], [6.154, 0.969, 7.847], [7.594, 1.298, 5.679], [10.492, 2.656, 8.391], [0.578, 3.699, 7.295], [9.257, 10.188, 12.956], [4.05, 2.329, 11.069], [9.851, 7.646, 9.573], [2.331, 10.091, 10.128], [9.18, 1.547, 6.017], [5.255, 9.96, 9.959], [6.654, 5.392, 6.272], [10.333, 3.041, 12.401], [10.358, 9.776, 11.913], [1.204, 1.643, 8.769], [8.072, 3.961, 11.122], [7.506, 8.852, 10.021], [2.666, 1.715, 11.594], [1.2, 6.01, 16.269], [7.882, 5.614, 7.278], [3.874, 9.891, 6.302], [2.011, 6.292, 8.767], [10.291, 5.506, 11.301], [7.61, 7.149, 12.947], [5.508, 2.968, 6.134], [1.644, 7.014, 10.155], [10.183, 0.298, 5.668], [0.75, 9.684, 6.231], [4.953, 0.424, 5.599], [8.273, 7.562, 9.431], [9.308, 1.839, 7.616], [4.319, 4.692, 9.671], [10.325, 10.336, 10.349], [3.925, 3.891, 11.042], [0.666, 5.363, 5.159], [6.073, 1.426, 6.281], [3.725, 6.947, 6.464], [9.153, 5.271, 6.433], [5.13, 4.514, 8.272], [2.736, 4.904, 9.251], [9.746, 3.935, 11.239], [10.303, 4.247, 5.974], [4.221, 5.457, 6.007], [10.105, 3.426, 9.726], [1.021, 0.065, 9.231], [6.486, 9.961, 12.283], [7.303, 4.916, 10.072], [3.804, 10.355, 7.866], [5.283, 1.807, 11.977], [2.442, 7.147, 5.528], [4.506, 8.368, 6.227], [0.769, 9.697, 7.864], [0.193, 8.203, 5.765], [6.198, 9.095, 10.926], [3.903, 10.076, 12.406], [7.91, 7.113, 7.928], [4.909, 0.551, 8.816], [0.02, 8.12, 11.991], [7.689, 4.542, 8.499], [4.346, 1.876, 9.533], [3.37, 6.848, 8.061], [1.271, 10.323, 12.564], [7.858, 6.381, 10.413], [5.268, 0.409, 12.773], [0.921, 6.643, 24.403], [0.912, 2.641, 22.835], [0.92, 5.166, 23.019], [4.419, 1.389, 24.415], [2.919, 1.296, 21.078], [2.459, 10.386, 19.727], [2.67, 5.492, 24.835], [7.698, 2.806, 20.661], [7.753, 10.365, 15.697], [9.341, 6.434, 20.444], [6.168, 4.052, 23.309], [6.171, 0.241, 24.841], [0.917, 1.386, 24.414], [7.917, 10.42, 23.02], [2.711, 3.955, 21.196], [6.112, 6.738, 20.409], [4.469, 9.714, 19.446], [9.658, 8.946, 21.156], [9.793, 4.947, 19.109], [1.225, 2.639, 20.735], [7.919, 6.642, 24.405], [4.415, 7.89, 22.827], [0.919, 10.421, 23.013], [7.774, 7.677, 20.743], [2.667, 2.683, 24.789], [7.914, 2.642, 22.829], [2.792, 2.373, 18.986], [2.66, 6.573, 17.516], [6.171, 7.932, 24.783], [7.918, 1.391, 24.413], [4.42, 10.417, 23.026], [2.669, 4.051, 23.313], [9.728, 3.623, 20.996], [5.915, 1.479, 20.698], [3.5, 7.08, 19.235], [8.276, 0.932, 20.17], [6.168, 9.304, 23.311], [9.668, 9.307, 23.299], [6.448, 3.34, 17.293], [4.529, 7.942, 20.62], [6.113, 3.921, 21.256], [4.419, 6.637, 24.41], [2.662, 7.935, 24.78], [9.661, 2.687, 24.791], [7.914, 7.892, 22.82], [0.743, 7.603, 20.593], [5.294, 3.306, 18.812], [9.67, 5.497, 24.833], [4.418, 5.166, 23.02], [10.371, 4.212, 15.12], [9.669, 7.938, 24.77], [6.391, 10.444, 19.593], [4.415, 2.638, 22.83], [2.667, 9.303, 23.305], [2.552, 8.816, 21.133], [0.984, 6.208, 19.155], [7.875, 8.979, 19.169], [6.258, 9.163, 21.226], [9.634, 10.169, 19.373], [9.67, 0.243, 24.831], [6.169, 5.491, 24.833], [0.591, 0.868, 20.083], [4.289, 6.461, 16.219], [4.401, 2.858, 20.578], [2.664, 0.24, 24.834], [2.89, 4.551, 17.817], [7.918, 5.17, 23.018], [0.921, 7.892, 22.816], [6.166, 2.683, 24.784], [9.667, 4.054, 23.314], [7.99, 3.789, 18.889], [1.245, 10.389, 15.44], [3.753, 0.051, 15.968], [8.598, 8.55, 14.497], [2.291, 9.986, 16.434], [5.436, 7.74, 11.553], [6.258, 4.966, 16.051], [4.263, 1.366, 15.245], [6.779, 0.919, 17.802], [5.399, 0.718, 14.349], [0.76, 3.524, 18.818], [9.645, 6.64, 15.063], [2.09, 3.27, 17.915], [2.139, 0.173, 17.779], [7.996, 0.86, 16.785], [0.718, 2.181, 14.358], [10.3, 5.53, 15.857], [5.274, 6.143, 13.9], [9.491, 5.354, 17.197], [3.191, 1.954, 14.379], [9.287, 0.473, 17.543], [1.697, 2.639, 16.635], [5.638, 6.292, 15.549], [6.566, 7.461, 15.599], [8.031, 2.325, 16.323], [2.49, 8.496, 16.653], [4.974, 2.306, 16.187], [0.817, 8.96, 19.188]]}, "structure_after_r2SCAN": {"cell_angstrom": [10.5, 10.5, 30.0], "elements": "O Si O O O Si Si Si Si O O Si O O Si O O Si O O O Si O O O O O Si Si Si O O O O O Si O Si O Si O O O Si Si O O O Si Si O O Si O Si O O O O O O Si O O Si O O O O O O Si Hf O O Hf O Hf O Hf O O Hf O Hf O O O O O Hf Hf Hf O O Hf O O O Hf O Hf O Hf O O O O Hf Hf Hf Hf O Hf O O O Hf O O O O O Hf O Hf O O O O Hf O O O O Hf O O O O O Hf O O O Pr P O O P O O O O P O P Pr P O O O O O P O O O O O", "tags": "00010110100001111010110111100011010001011100000110011110100001100101011122221121112222111111222122112222111122111222211221212211111221112122221111111111111111111111111111", "positions_angstrom": [[9.705, 2.914, 5.241], [5.353, 4.503, 6.651], [2.316, 9.972, 5.765], [5.744, 5.343, 10.536], [0.91, 6.389, 7.581], [5.735, 6.474, 12.171], [2.352, 0.166, 11.676], [0.956, 6.766, 5.982], [0.169, 7.057, 10.806], [6.154, 0.969, 7.847], [7.594, 1.298, 5.679], [10.492, 2.656, 8.391], [0.578, 3.699, 7.295], [8.892, 10.054, 12.682], [4.018, 2.269, 11.005], [9.845, 7.728, 9.552], [2.199, 10.06, 10.166], [9.18, 1.547, 6.017], [5.205, 10.012, 9.985], [6.654, 5.392, 6.272], [10.355, 3.05, 12.288], [10.174, 9.811, 11.826], [1.204, 1.643, 8.769], [8.077, 3.948, 11.119], [7.388, 8.792, 10.032], [2.584, 1.752, 11.464], [0.843, 6.115, 16.03], [7.882, 5.614, 7.278], [3.874, 9.891, 6.302], [2.011, 6.292, 8.767], [10.292, 5.555, 11.257], [7.164, 6.867, 12.618], [5.508, 2.968, 6.134], [1.648, 7.028, 10.132], [10.183, 0.298, 5.668], [0.75, 9.684, 6.231], [4.953, 0.424, 5.599], [8.27, 7.598, 9.416], [9.308, 1.839, 7.616], [4.303, 4.678, 9.661], [10.185, 10.375, 10.253], [4.034, 3.846, 11.016], [0.666, 5.363, 5.159], [6.073, 1.426, 6.281], [3.725, 6.947, 6.464], [9.153, 5.271, 6.433], [5.13, 4.514, 8.272], [2.733, 4.902, 9.274], [9.759, 3.986, 11.193], [10.303, 4.247, 5.974], [4.221, 5.457, 6.007], [10.087, 3.502, 9.665], [0.951, 0.068, 9.228], [6.212, 9.713, 12.353], [7.362, 4.916, 10.072], [3.804, 10.355, 7.866], [5.204, 1.644, 11.893], [2.442, 7.147, 5.528], [4.506, 8.368, 6.227], [0.769, 9.697, 7.864], [0.193, 8.203, 5.765], [6.029, 8.983, 10.888], [3.639, 10.072, 12.455], [7.91, 7.113, 7.928], [4.909, 0.551, 8.816], [0.068, 8.194, 11.933], [7.689, 4.542, 8.499], [4.33, 1.908, 9.451], [3.37, 6.848, 8.061], [0.989, 10.546, 12.504], [7.956, 6.35, 10.333], [5.069, 0.291, 12.758], [0.643, 6.848, 24.118], [0.634, 2.846, 22.55], [0.642, 5.371, 22.734], [4.14, 1.594, 24.13], [2.626, 1.498, 20.837], [2.184, 10.583, 19.492], [2.392, 5.697, 24.55], [7.408, 2.992, 20.38], [7.574, 10.331, 15.552], [9.053, 6.642, 20.14], [5.89, 4.257, 23.024], [5.892, 0.446, 24.556], [0.639, 1.591, 24.13], [7.638, 10.624, 22.736], [2.43, 4.164, 20.918], [5.84, 6.958, 20.09], [4.183, 9.917, 19.177], [9.379, 9.147, 20.874], [9.498, 5.128, 18.84], [0.948, 2.834, 20.474], [7.641, 6.847, 24.121], [4.137, 8.095, 22.542], [0.64, 10.626, 22.728], [7.498, 7.896, 20.446], [2.389, 2.888, 24.504], [7.636, 2.847, 22.544], [2.53, 2.557, 18.749], [2.315, 6.732, 17.221], [5.893, 8.137, 24.498], [7.64, 1.596, 24.128], [4.142, 10.622, 22.741], [2.39, 4.255, 23.028], [9.445, 3.834, 20.714], [5.627, 1.678, 20.426], [3.191, 7.297, 18.936], [7.984, 1.114, 19.929], [5.89, 9.509, 23.026], [9.39, 9.512, 23.014], [6.189, 3.485, 17.003], [4.246, 8.13, 20.314], [5.84, 4.132, 20.968], [4.141, 6.842, 24.125], [2.384, 8.14, 24.495], [9.383, 2.891, 24.506], [7.636, 8.097, 22.535], [0.46, 7.805, 20.298], [5.057, 3.463, 18.536], [9.392, 5.702, 24.548], [4.14, 5.371, 22.735], [9.984, 4.356, 14.893], [9.391, 8.142, 24.485], [6.108, 10.648, 19.318], [4.137, 2.843, 22.545], [2.389, 9.508, 23.02], [2.269, 9.012, 20.862], [0.683, 6.413, 18.842], [7.607, 9.197, 18.875], [5.983, 9.365, 20.94], [9.359, 10.39, 19.096], [9.392, 0.447, 24.546], [5.891, 5.696, 24.549], [0.308, 1.074, 19.827], [3.738, 6.417, 15.69], [4.131, 3.07, 20.299], [2.386, 0.445, 24.549], [2.672, 4.761, 17.659], [7.64, 5.374, 22.733], [0.643, 8.096, 22.532], [5.888, 2.888, 24.499], [9.389, 4.259, 23.029], [7.741, 3.913, 18.584], [0.97, 10.59, 15.234], [3.472, 0.136, 15.792], [7.938, 8.474, 14.125], [1.991, 10.146, 16.23], [5.113, 7.662, 11.21], [5.827, 5.034, 15.712], [4.02, 1.438, 15.083], [6.523, 1.085, 17.524], [5.209, 0.75, 14.294], [0.503, 3.737, 18.547], [9.308, 6.82, 14.82], [1.859, 3.495, 17.704], [1.837, 0.373, 17.552], [7.732, 0.984, 16.496], [0.556, 2.318, 14.315], [9.927, 5.685, 15.604], [4.857, 5.891, 13.433], [9.108, 5.541, 16.943], [2.987, 2.008, 14.16], [9.043, 0.786, 17.307], [1.518, 2.893, 16.397], [5.104, 6.247, 15.054], [5.936, 7.494, 15.095], [7.678, 2.401, 15.899], [2.139, 8.655, 16.435], [4.657, 2.409, 16.032], [0.526, 9.158, 18.911]]}, "notes_on_the_results": {"known_limit": "Where our DFT code holds a lanthanide's 4f shell in the core, it uses pslibrary's PAW files with an added f projector. That projector was set by agreement with VASP, so a repeat in VASP isn't wholly independent. "}, "run_times": ["melt and quench of 2 cells with the learned potential PET-MAD, 64 runs (170 atoms): 2,153 to 7,219 s each on 4 vCPUs (AMD EPYC, Intel Xeon).", "r²SCAN relaxation in our DFT code, 128 runs (170 atoms): 154 to 1,458 s each on 16 vCPUs (AMD EPYC, Intel Xeon).", "HSE06 single point in our DFT code, 4 runs (170 atoms): 589 to 889 s each on 16 vCPUs (AMD EPYC, Intel Xeon)."]}